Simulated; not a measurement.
{"stack": "amorphous HfO₂ between W(110) electrodes with 6.2 more O per nm²", "model": "The clean cell has 250 atoms and an area of 114 Å², with sides of 10.4 and 11.0 Å. It repeats the electrode and the oxide with no vacuum, so it's a shorted capacitor with two interfaces, whose outer planes of metal are 19.9 Å apart. The electrode is 5 atomic planes of bcc W(110). It has r²SCAN's lattice. The oxide has 7 O atoms beyond its formula for each interface. So thin a glass lies partly in layers along the electrodes. The learned potential PET-MAD melted the oxide and cooled it over 19 ps to its bulk's density, with springs that kept the electrode whole and the layers from mixing. r²SCAN took the lowest of 3 such stacks, tried 28 local disturbances on it (none of the last round lowered it by over 0.06 eV), and relaxed its atoms and period. It is one model, and a real interface has many structures. A barrier comes from a straight line through the oxide's inner potentials, extended towards the metal, though in a glass they can bend. ", "method": "Plane-wave PAW DFT, with waves that fade out about a cutoff of 510 eV and end at 561, a shifted 2×2×1 k-mesh and 0.2 eV of Gaussian smearing, extrapolated to none. The meta-GGA r²SCAN relaxed all the atoms. The screened hybrid HSE06, the meta-GGA LAK and the GGA PBEsol are single points on its structures. Each functional's last run had a search for lower electronic states, and a free spin unless a note says otherwise. A hybrid gives the oxide the widest gap of these, and is the least suited to the metal. The edges of amorphous HfO₂ are the mean highest filled and lowest empty levels of 6 bulk cells of about 110 atoms. They lie in its bands' tails, lack spin–orbit coupling, and in HSE06 scatter by 0.10 and 0.05 eV. Learned potentials quenched those cells, which were picked from more for a low energy and a wide gap, and DFT relaxed them. The edges are lined up by the potential at the oxide's inner atoms, and followed along its slope to 2 Å from the metal's outer plane.", "known_errors": "Against 10 measured barriers for electrons, in stacks with stoichiometric interfaces, HSE06 was 1.34 eV off on average (42% of their size), mostly too low. That failed our check, as it did no better between like cases than predicting no change. Against 8 measured barriers for electrons, in stacks with oxidised interfaces, HSE06 was 0.80 eV off on average (25% of their size), mostly too low. That failed our check, as it did no better between like cases than predicting no change. A defect's shift of the barrier had the measured sign in 9 of 9 cases in HSE06, as a median over sites, though 7 of those medians were under 0.1 eV. No formation energy or size of a shift was checked.", "barriers_from_the_fermi_level_eV": {"interface 1": {"electrons": {"HSE06": 1.44, "LAK": 1.11, "r²SCAN": 1.08, "PBEsol": 0.85}, "holes": {"HSE06": 4.11, "LAK": 3.47, "r²SCAN": 3.37, "PBEsol": 3.04}}, "interface 2": {"electrons": {"HSE06": 1.34, "LAK": 1.02, "r²SCAN": 1.0, "PBEsol": 0.79}, "holes": {"HSE06": 4.22, "LAK": 3.56, "r²SCAN": 3.45, "PBEsol": 3.1}}}, "rise_of_an_electron's_energy_towards_interface_2_eV_per_nm": {"HSE06": {"amorphous HfO₂": -0.07}, "LAK": {"amorphous HfO₂": -0.06}, "r²SCAN": {"amorphous HfO₂": -0.05}, "PBEsol": {"amorphous HfO₂": -0.04}}, "bader_electrons_gained_by_the_electrode_per_nm2_of_interface": {"HSE06": -8.08, "LAK": -8.21, "r²SCAN": -7.96, "PBEsol": -7.6}, "states_at_the_fermi_level_per_eV_and_oxide_atom_by_distance_from_interface_1": {"HSE06": {"2 Å": 0.07, "5 Å": 0.002, "7 Å": 0.0, "10 Å": 0.0, "13 Å": 0.0, "15 Å": 0.004, "18 Å": 0.068}, "LAK": {"2 Å": 0.086, "5 Å": 0.004, "7 Å": 0.0, "10 Å": 0.0, "13 Å": 0.0, "15 Å": 0.007, "18 Å": 0.087}, "r²SCAN": {"2 Å": 0.092, "5 Å": 0.004, "7 Å": 0.0, "10 Å": 0.0, "13 Å": 0.0, "15 Å": 0.008, "18 Å": 0.094}, "PBEsol": {"2 Å": 0.108, "5 Å": 0.007, "7 Å": 0.0, "10 Å": 0.0, "13 Å": 0.0, "15 Å": 0.011, "18 Å": 0.112}}, "bonds_from_the_electrode_to_the_oxide_in_r²SCAN": {"interface 1": {"W–Hf": {"per_nm2": 0.9, "mean_angstrom": 2.92}, "W–O": {"per_nm2": 28.2, "mean_angstrom": 2.17}}, "interface 2": {"W–Hf": {"per_nm2": 0.9, "mean_angstrom": 3.38}, "W–O": {"per_nm2": 29.9, "mean_angstrom": 2.15}}}, "structure_in_r²SCAN": {"lattice_angstrom": [[10.39, 0.0, 0.0], [-0.967, 10.935, 0.0], [-1.039, 0.061, 28.836]], "atoms_angstrom": ["W 3.57 22.46 -0.08", "W 0.84 23.15 -0.10", "W -1.80 23.91 0.04", "W 3.82 19.70 -0.12", "W 1.17 20.41 -0.10", "W -1.55 21.23 -0.11", "W -4.21 21.76 0.02", "W 4.21 16.95 -0.02", "W 1.55 17.63 -0.01", "W -1.17 18.39 -0.09", "W -3.83 18.90 -0.11", "W 4.21 14.32 0.00", "W 1.57 14.99 0.06", "W -1.06 15.75 0.34", "W -3.66 16.31 0.00", "W -3.46 13.51 0.03", "W 4.73 23.55 2.23", "W 2.08 24.24 2.17", "W 4.99 20.82 2.15", "W 2.31 21.53 2.13", "W -0.35 22.20 2.18", "W -2.99 22.87 2.23", "W 5.23 18.08 2.17", "W 2.58 18.80 2.17", "W -0.09 19.47 2.14", "W -2.75 20.14 2.17", "W 5.49 15.34 2.22", "W 2.82 16.03 2.22", "W 0.17 16.76 2.27", "W -2.53 17.45 2.23", "W 0.40 13.96 2.25", "W -2.27 14.65 2.29", "W 3.51 22.55 4.42", "W 0.86 23.22 4.45", "W -1.79 23.90 4.50", "W 3.76 19.83 4.41", "W 1.10 20.50 4.44", "W -1.55 21.18 4.44", "W -4.20 21.86 4.45", "W 4.02 17.09 4.43", "W 1.36 17.78 4.45", "W -1.32 18.45 4.46", "W -3.96 19.14 4.44", "W 4.24 14.35 4.45", "W 1.59 15.03 4.45", "W -1.08 15.70 4.47", "W -3.73 16.39 4.47", "W -3.48 13.65 4.48", "W 4.74 23.57 6.65", "W 2.06 24.26 6.67", "W 4.99 20.80 6.64", "W 2.31 21.51 6.69", "W -0.34 22.19 6.77", "W -2.98 22.86 6.74", "W 5.23 18.09 6.67", "W 2.58 18.80 6.64", "W -0.11 19.50 6.65", "W -2.76 20.12 6.71", "W 5.47 15.35 6.70", "W 2.82 16.03 6.68", "W 0.11 16.73 6.66", "W -2.51 17.40 6.76", "W 0.38 14.00 6.74", "W -2.27 14.69 6.77", "W 3.58 22.56 8.72", "W 1.10 23.32 9.04", "W -1.59 23.94 9.03", "W 3.83 19.70 8.91", "W 1.14 20.59 8.98", "W -1.47 21.06 8.91", "W -4.23 21.85 8.85", "W 4.03 17.06 8.85", "W 1.29 17.80 8.61", "W -1.21 18.34 8.90", "W -3.99 19.06 8.95", "W 4.35 14.24 8.94", "W 1.60 15.09 8.86", "W -0.98 15.62 9.21", "W -3.81 16.37 9.05", "W -3.41 13.62 8.90", "O 7.62 -2.39 20.83", "O 10.96 -9.49 14.59", "O 3.71 -12.68 21.85", "O 3.51 -4.74 12.58", "O 3.10 -2.67 27.45", "O 3.00 2.07 24.98", "O 5.78 -6.60 25.73", "O 12.20 -7.57 17.81", "O 7.63 -11.73 23.34", "O 6.85 0.60 20.99", "O -0.60 -0.08 16.50", "O 7.68 -9.60 16.21", "O 1.56 -8.29 23.84", "Hf 1.47 -0.36 12.02", "Hf 10.31 2.39 12.53", "O 10.73 -1.04 20.36", "O 0.63 0.60 10.41", "Hf 3.38 -8.65 22.94", "O -0.32 -16.76 19.74", "O 0.22 -13.69 18.52", "Hf 7.93 -0.35 11.91", "O 8.71 -8.01 21.62", "O 5.27 2.32 27.46", "O 5.65 -7.99 15.51", "O 5.83 -6.53 17.70", "O 5.61 2.78 19.80", "O 5.16 -10.58 13.73", "O 0.07 6.65 27.28", "O 3.54 -4.68 17.71", "O -12.91 6.87 10.54", "O -6.41 -6.73 23.44", "O 7.88 8.82 12.90", "O 5.16 -1.06 20.87", "O 4.10 -13.90 15.80", "O 1.61 -5.37 15.91", "Hf 12.01 -3.58 17.16", "O -5.01 10.37 10.18", "Hf 5.63 -9.85 20.41", "O 14.61 -11.20 19.56", "Hf 2.39 -3.92 25.72", "O 4.34 -2.22 10.51", "Hf 9.06 -3.82 20.19", "O 12.44 -1.96 25.18", "O -8.24 11.11 10.82", "O 5.50 3.64 12.85", "Hf 8.68 -9.06 19.74", "O 2.36 -4.22 23.49", "Hf 14.16 -6.90 25.63", "O -4.02 -4.79 23.57", "Hf 5.39 -11.83 22.89", "O 2.72 -9.41 12.92", "O 10.29 -3.40 15.98", "O 8.26 -7.72 18.18", "O -4.63 4.82 10.42", "Hf 6.40 -6.21 14.71", "O 14.19 -4.29 21.03", "Hf 11.93 -9.10 16.37", "Hf 2.25 -5.13 20.00", "Hf 3.75 -6.67 17.23", "O 8.29 1.32 10.52", "O 0.94 -2.32 11.80", "O 6.81 -5.69 21.21", "Hf 1.73 7.59 11.39", "Hf 9.19 5.08 26.19", "O 11.63 -1.05 14.14", "Hf 4.17 -8.86 14.27", "Hf 7.85 -9.58 22.95", "O 11.39 -4.46 13.55", "O 5.07 -2.84 22.81", "O -0.80 2.66 19.71", "Hf 10.10 -5.44 14.96", "O -3.23 -1.72 17.47", "Hf 10.19 -6.74 18.07", "O 2.37 17.30 25.20", "O -0.05 1.04 27.34", "Hf 10.23 -0.76 18.45", "Hf 2.62 -5.74 14.17", "O 4.42 -8.85 17.93", "Hf 4.06 4.89 11.84", "O 0.68 -7.13 27.65", "O 2.04 -9.99 18.30", "O 13.55 -14.07 19.16", "Hf 7.07 -2.80 22.91", "O 5.80 -9.82 22.48", "Hf 6.43 -4.60 25.81", "O 8.44 0.06 19.04", "O -1.14 -8.38 12.89", "O 7.29 4.12 27.38", "Hf 9.03 -8.77 14.91", "Hf 3.75 -10.90 25.39", "O -10.32 6.30 10.77", "O 6.38 -1.71 12.51", "O 19.09 -10.82 14.23", "Hf 6.70 -1.19 19.42", "O -2.46 9.65 10.26", "Hf 4.83 -0.52 11.83", "O 0.35 3.24 10.76", "O -5.79 10.43 27.42", "O 8.29 -6.87 14.92", "Hf -2.46 -6.05 22.87", "O -8.88 13.95 27.45", "O 16.40 -13.45 18.57", "O 9.09 -13.04 15.31", "Hf 4.27 -4.76 23.02", "Hf 9.63 1.42 25.12", "Hf 11.45 -0.68 22.09", "O 0.57 -4.17 21.01", "O 5.49 -2.26 14.97", "Hf 4.90 -3.63 16.60", "O 3.45 -6.65 19.30", "O -13.54 5.30 25.14", "O 7.48 -4.19 18.71", "Hf 9.68 -0.75 14.55", "O 13.02 0.23 23.24", "O 17.15 -10.34 18.62", "O 7.74 -9.76 25.11", "O 9.20 -5.42 16.86", "O -2.67 14.09 25.47", "Hf 6.51 3.15 25.76", "Hf 8.43 -3.48 16.93", "O 1.61 -1.45 17.36", "O 10.07 -6.15 23.03", "Hf 2.97 0.05 17.64", "O -1.60 -0.49 25.24", "Hf 0.33 -7.94 22.18", "Hf -0.39 -3.76 12.19", "Hf 11.81 2.57 19.73", "O 1.86 11.13 27.39", "O 10.21 -7.94 16.37", "Hf 0.39 -4.20 23.01", "Hf 7.10 -6.13 19.33", "O -4.12 3.19 23.69", "O 6.79 -4.35 15.81", "O 4.48 -0.50 16.41", "Hf 6.74 -0.80 25.64", "O 12.72 0.72 15.68", "O 13.30 -7.72 15.53", "Hf 13.57 -1.19 14.74", "Hf 7.11 -3.12 13.77", "O -5.13 11.91 12.12", "Hf 6.54 -0.70 15.86", "O 3.07 2.22 20.94", "Hf 6.80 2.83 11.55", "O 0.96 -6.93 13.75", "O 12.16 -6.84 21.16", "O 8.70 -4.05 22.41", "Hf 6.42 -8.55 17.46", "Hf -0.03 -1.78 25.30", "O 4.45 -5.46 15.49", "O 5.74 -3.28 27.35", "O 11.34 -5.14 18.45", "O 9.53 7.01 25.06", "O -1.63 -4.54 13.69", "O -0.63 9.14 27.37", "Hf 4.67 -13.32 20.11", "O 7.18 -2.76 24.99", "O 2.33 16.79 10.13", "O 3.98 -7.08 13.26", "O 3.60 3.19 10.36", "O -5.28 6.13 13.18", "O -2.10 4.06 10.42", "O -0.54 0.18 12.56", "O -7.11 -1.74 12.73", "O -9.44 4.96 25.56", "O 0.79 0.11 24.97", "O 0.81 1.44 21.59", "O -3.37 9.67 27.47", "O -11.87 1.30 23.21", "O 10.43 -2.05 23.18", "O 3.63 10.16 24.92"]}, "run_times": ["relaxation with r²SCAN (250 atoms): 175 s on 16 vCPUs (AMD EPYC).", "single point with r²SCAN (250 atoms): 797 s on 32 vCPUs (AMD EPYC).", "single point with HSE06 (250 atoms): 222 s on one H100.", "single point with LAK (250 atoms): 974 s on 32 vCPUs (AMD EPYC).", "single point with PBEsol (250 atoms): 487 s on 32 vCPUs (AMD EPYC)."]}